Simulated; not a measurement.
{"formula": "Y2Fe3CoSi4", "space_group": "P-4m2", "property": "magnetic ground state among collinear orders", "method": {"name": "r²SCAN", "program": "dft", "known_error": "On metals of V to Ni other than oxides and halides in our tests, it told rightly whether a magnet has a net moment or is an antiferromagnet in 82 of 96, made strong magnets' net moments 14% too large on average, and gave moments to 13 of 22 that have no magnetic order. Its competing phases and elements may have used any of our builds. Put on one zero, their energies agreed within 0.13 meV per atom in nine of ten, but about one magnetic run in fifty ended in another state."}, "notes": ["The moments are spins alone, and a site's is that within a sphere whose radius is about 0.4 of its atom's shortest bond.", "A label such as Fe1 counts that element's sites, in the structure's order.", "Moments that are too large can reverse the polarisation's sign, as they do in iron.", "r²SCAN puts the magnetic metals Cr, Fe and Co too low in energy beside many of their compounds, so one that has been made can seem unstable, most of all where that element is among its competing phases.", "In our tests r²SCAN made most magnetic metals' net moments too large, a few by over half. A weak moment can be several times too large, and even a large one may not be real."], "caution": "Some of these results are doubtful; see the notes after them.", "structure": {"cell": {"a": 3.9, "c": 9.944}, "sites": [["Y", "2g", 0, 0.5, 0.262], ["Fe", "1a", 0, 0, 0], ["Fe", "1b", 0.5, 0.5, 0], ["Fe", "1c", 0.5, 0.5, 0.5], ["Co", "1d", 0, 0, 0.5], ["Si", "2g", 0, 0.5, 0.6133], ["Si", "2g", 0, 0.5, 0.8621]], "relaxed_in": "r²SCAN", "starting_structure": "a guess, made by putting other elements into another crystal's structure, and relaxing or resizing it with learned potentials"}, "values": {"magnetic_order": "ferrimagnetic", "kind_of_order_is_decided_in_this_method": false, "net_moment_μB_per_formula_unit": 4.57, "magnetisation_T": 0.35, "site_moments_μB": {"Fe1": 2.57, "Fe2": 2.52, "Fe3": -0.7, "Co": 0.44, "Si2": -0.07}, "spin_polarisation_at_fermi_level_percent": -4, "list_of_orders": [{"order": "parallel spins on Fe1 and Fe2 with Fe3 opposed", "energy_meV_per_magnetic_atom": 0}, {"order": "spins opposed in none of the Fe1–Fe2 pairs at 2.76 Å and all of the Fe1–Fe1 pairs at 9.94 Å", "energy_meV_per_magnetic_atom": 1.6}, {"order": "spins opposed in half of the Fe1–Fe2 pairs at 2.76 Å and none of the Fe1–Fe1 pairs at 9.94 Å", "energy_meV_per_magnetic_atom": 26}, {"order": "spins opposed in all of the Fe1–Fe2 pairs at 2.76 Å and none of the Fe1–Fe1 pairs at 9.94 Å", "energy_meV_per_magnetic_atom": 73}]}, "ground_state": {"method": "r²SCAN", "program": "dft", "energy_above_hull_meV_per_atom": 23}, "notes_on_the_results": {"notes": ["By their coarse meshes of k-points, the list's energies can be several meV off.", "The polarisation is averaged over about 0.1 eV, and is negative since it favours the minority spin.", "The magnetic order is undecided, since the lowest states are too close to rank with confidence. One of them has a net moment of 0.3 μB per formula unit, and the values are for another. Spins are parallel out to 3.90 Å, and opposed in all of the Fe2–Fe3 pairs at 4.97 Å and in none of the Fe1–Fe1 pairs at 5.52 Å.", "This is the lowest state found from 41 collinear starts. The list's distances and energies, per Fe, are from rougher runs with fewer k-points, on one structure close to the final one. With the two compared states relaxed and with the full k-points, the best other state (spins opposed in half of the Fe1–Fe2 pairs at 2.76 Å and all of Fe1–Fe1 at 9.94 Å) lies within 0.1 meV per Fe of it.", "The best other state has relaxed into a structure that differs from the ground state's by a strain of up to 1.5% and shifts of up to 0.07 Å. A start with parallel spins that is relaxed from there reaches no clearly lower form."]}}